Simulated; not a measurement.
{"formula": "Sr2Pd3Zn4Al", "space_group": "P-4m2", "property": "Bader charges", "method": {"name": "r²SCAN, with Bader's analysis of the density", "program": "our DFT code", "known_error": "In our tests on over 100 crystals, our DFT code's and VASP's mean charges of an element differed by 0.01 e in the median, and by about 0.3 e at most, in perchlorates, where our DFT code's match a calculation with all the electrons."}, "notes": ["Sites are numbered by element in the order of the structure's list, and are given only where an element's atoms differ by 0.05 e or more.", "A Bader charge is not an oxidation state: in a salt it's usually smaller, and in an alloy it also counts how the atoms share the space.", "Our own script averages the atoms' charges, and gives any maximum of the density on a bond between two like atoms of a non-metal or metalloid to those atoms.", "Electrons between the atoms, as in an electride, count as an atom's unless the density has a maximum there."], "values": {"mean_charges_e": {"Sr": 1.39, "Pd": -0.98, "Zn": -0.14, "Al": 0.7}, "charges_of_unlike_sites_e": {"Pd1": -0.92, "Pd2": -1.01, "Zn1": 0.18, "Zn2": 0.18, "Zn3": -0.45}, "mean_basin_volumes_Å3": {"Sr": 18.6, "Pd": 24.5, "Zn": 17.9, "Al": 15.8}}, "structure": {"cell": {"a": 4.23, "c": 11.087}, "sites": [["Sr", "2g", 0, 0.5, 0.2552], ["Pd", "1a", 0, 0, 0], ["Pd", "2g", 0, 0.5, 0.6302], ["Zn", "1c", 0.5, 0.5, 0.5], ["Zn", "1d", 0, 0, 0.5], ["Zn", "2g", 0, 0.5, 0.8635], ["Al", "1b", 0.5, 0.5, 0]], "relaxed_in": "r²SCAN", "starting_structure": "a calculated one from the Alexandria database"}, "ground_state": {"method": "r²SCAN", "program": "our DFT code", "energy_above_hull_meV_per_atom": 75, "magnetic_order": "none"}, "run_times": {"this_property": ["Our DFT code, r²SCAN single point with Bader charges (10 atoms, 432 k-points): 72 s on 4 vCPUs (Intel Xeon)."]}}